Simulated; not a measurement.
{"formula": "Zr3NbZn4", "space_group": "P4/mmm", "property": "relaxed structure and formation energy", "method": {"name": "r²SCAN", "program": "dft", "known_error": "On alloys and other crystals with few anions or none in our tests, it missed measured formation enthalpies by 0.05 eV per atom and volumes by 1.5% on average. Its competing phases and elements may have used any of our builds. Put on one zero, their energies agreed within 0.13 meV per atom in nine of ten, but about one magnetic run in fifty ended in another state."}, "notes": ["A learned potential took the relaxation's first steps, and DFT finished it. No distortion of lower symmetry was looked for, except any that an order of spins or orbitals brings, so the crystal may be unstable against one.", "The hull is built from a list of measured and predicted phases of these elements, in the same method. Most of those were relaxed by a learned potential and then loosely by DFT, which in a few left the potential's cell as it was.", "In our tests the cohesive energies of 22 transition metals missed by 0.4 eV per atom on average, and a compound carries its elements' errors in proportion.", "The states at the Fermi level are averaged over about 0.1 eV.", "A label such as Zr1 counts that element's sites, in the structure's order.", "The formation energy is relative to ω-Zr (lower in r²SCAN than its usual form), bcc Nb and hcp Zn.", "Our list of phases has no other structure of this formula, so none was compared."], "caution": "Some of these results are doubtful; see the notes after them.", "values": {"formation_energy_eV_per_atom": -0.223, "energy_above_hull_meV_per_atom": 87, "cohesive_energy_eV_per_atom": 3.9, "band_gap_eV": 0.0, "states_at_fermi_level_per_eV_per_atom": 0.31, "unenhanced_sommerfeld_coefficient_mJ_per_K2_per_mol_of_atoms": 0.74, "density_g_per_cm3": 7.34, "volume_Å3_per_atom": 17.76, "magnetic_order": "antiferromagnetic", "kind_of_order_is_decided_in_this_method": true, "net_moment_μB_per_formula_unit": 0.0, "dimensions_of_bonding": 3, "is_polar": false, "nearest_neighbours_Å": {"Nb–Zn": 2.77, "Zr–Zn": 2.87}, "neighbours": {"Zr1": "8 Zn at 2.89 Å and 6 Zr (2 at 3.25 and 4 at 3.37 Å)", "Zr2": "8 Zn (4 at 2.87 and 4 at 2.88 Å), 1 Nb at 3.00 Å and 5 Zr (1 at 3.25 and 4 at 3.37 Å)", "Nb": "8 Zn at 2.77 Å, 2 Zr at 3.00 Å and 4 Nb at 3.37 Å", "Zn1": "8 Zr (4 at 2.88 and 4 at 2.89 Å) and 2 Zn at 3.22 and 3.26 Å", "Zn2": "4 Nb at 2.77 Å, 2 Zn at 2.82 and 3.22 Å and 4 Zr at 2.87 Å"}, "lowest_mixture_of_other_formulas": [{"formula": "Zr4Nb2Zn7", "space_group": "R-3m", "share_of_atoms": 0.542, "formation_energy_eV_per_atom": -0.324, "structure_is_from": "our own calculations"}, {"formula": "ZrZn", "space_group": "Pm-3m", "share_of_atoms": 0.417, "formation_energy_eV_per_atom": -0.322, "structure_is_from": "the Materials Project"}, {"formula": "Nb", "share_of_atoms": 0.042}], "energy_above_that_mixture_meV_per_atom": 87}, "structure": {"cell": {"a": 3.37, "c": 12.511}, "sites": [["Zr", "1a", 0, 0, 0], ["Zr", "2g", 0, 0, 0.2601], ["Nb", "1b", 0, 0, 0.5], ["Zn", "2h", 0.5, 0.5, 0.1305], ["Zn", "2h", 0.5, 0.5, 0.3875]], "relaxed_in": "r²SCAN", "before_relaxation": {"source": "a calculated one from the Alexandria database", "space_group": "P4/mmm", "cell": {"a": 3.421, "c": 12.359}, "sites": [["Zr", "1a", 0, 0, 0], ["Zr", "2g", 0, 0, 0.2614], ["Nb", "1b", 0, 0, 0.5], ["Zn", "2h", 0.5, 0.5, 0.1318], ["Zn", "2h", 0.5, 0.5, 0.388]]}}, "notes_on_the_results": {"notes": ["Only some starts reach its moments, and DFT often gives such a metal moments that the real one lacks, so this one's may not be real."]}, "run_times": {"relaxation_and_ground_state": ["The learned potential PET-MAD, first guess at the structure, which DFT may not use (8 atoms): 12 s on 4 vCPUs (Intel Xeon).", "r²SCAN single point, 11 runs: from 8 s (8 atoms, 256 k-points, light settings) to 26 s (16 atoms, 128 k-points, spin-polarised, light settings) on 4 vCPUs (AMD EPYC), summing to 2.8 min.", "r²SCAN single point, 5 runs (spin-polarised): from 13 s (16 atoms, 128 k-points, light settings) to 58 s (32 atoms, 256 k-points) on 16 vCPUs (AMD EPYC), summing to 2.1 min.", "r²SCAN relaxation (8 atoms, 256 k-points, 6 steps): 18 s on 4 vCPUs (AMD EPYC).", "r²SCAN relaxation, 2 runs (spin-polarised, 5 steps): 17 s (16 atoms, 128 k-points) and 40 s (32 atoms, 81 k-points) on 16 vCPUs (AMD EPYC).", "r²SCAN single point with band energies (32 atoms, 256 k-points, bands at 60 k-points, spin-polarised): 94 s on 16 vCPUs (AMD EPYC).", "Together these used 87 vCPU-minutes."]}}